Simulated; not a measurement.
{"formula": "TlYGeBr6", "space_group": "P312", "property": "band gap", "method": {"name": "HSE06, without phonons or spin–orbit coupling, but for the values that name the coupling", "program": "dft", "known_error": "In our tests on ten halides of Tl or Pb, HSE06 without spin–orbit coupling missed the measured gap by 0.3 eV on average, either way."}, "notes": ["HSE06's band edges were sought on its k-mesh, at points where the ground state's bands lie at or near their edges, and where its own levels pointed to a narrower gap. So a place that symmetry doesn't fix is usually taken from those bands, and is only rough.", "The change that spin–orbit coupling makes to the gap is from HSE06 made self-consistent with it.", "In our tests on five halides of Tl or Pb, HSE06's gap with the coupling was 0.4 to 1.0 eV narrower than the measured one.", "Coordinates of k are in the reciprocal axes of the conventional cell."], "values": {"band_gap_eV": 3.91, "gap_type": "indirect", "valence_top_at": "Γ", "conduction_bottom_at": "near k = (0.5, −0.25, 0.18)", "least_direct_gap_eV": 4.17, "least_direct_gap_at": "Γ", "band_gap_with_spin_orbit_eV": 3.66, "least_direct_gap_with_spin_orbit_eV": 4.0}, "structure": {"cell": {"a": 7.232, "c": 6.89}, "sites": [["Tl", "1a", 0, 0, 0], ["Y", "1d", "1/3", "2/3", 0.5], ["Ge", "1f", "2/3", "1/3", 0.5], ["Br", "6l", -0.0001, 0.3721, 0.2658]], "relaxed_in": "r²SCAN+rVV10", "starting_structure": "a calculated one from the Alexandria database"}, "ground_state": {"method": "r²SCAN+rVV10", "program": "dft", "energy_above_hull_meV_per_atom": 29, "band_gap_eV": 3.41, "band_gap_with_spin_orbit_eV": 3.18, "magnetic_order": "none"}, "run_times": {"this_property": ["HSE06 single point with band energies, 2 runs (9 atoms): 12 s (12 k-points, bands at 3 k-points) and 15 s (3×3×3 k-mesh, bands at 6 k-points) on 16 vCPUs (AMD EPYC).", "HSE06+SOC single point with band energies (9 atoms, 12 k-points, bands at 3 k-points): 87 s on 16 vCPUs (AMD EPYC).", "Together these used 30 vCPU-minutes."]}}